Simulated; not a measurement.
{"film": "amorphous InGaZnO₄ (cooled at 3 K/ps)", "defect": "an oxygen vacancy", "method": "Plane-wave PAW DFT in VASP 6.6.1, with the potentials In_d, Ga_d_GW, Zn, O and H, at 450 eV, in a periodic amorphous cell of about 72 metal atoms, made self-consistent at the one k-point (¼, ¼, ¼). Each run begins with a rough one in PBEsol, which in a charged cell gives a BRMIX warning, as it starts from neutral atoms. Every run is a single point at a structure that r²SCAN relaxed in our DFT code, in a cell that a learned potential had quenched. A defect's structure is a minimum from a search about one site. It needn't be the lowest there, nor its charge the stable one. The cell has one defect for about 100 O, and a uniform background cancels any charge. Its O are matched to the perfect film's by the least movement, which also names any vacant site, and a distance from the defect is from the nearest of that site and its H. r²SCAN and LAK are meta-GGAs, and HSE06 is a screened hybrid. A shift is a core electron's binding energy, as XPS sees it, less its element's mean in the perfect cell. An initial-state shift has no hole, and is that of the depth of r²SCAN's 1s level, for the metals too. A shift with the hole comes from the cost in total energy of taking an electron from one atom's O 1s, In 3d, Ga 2p or Zn 2p shell and out of the cell, while the valence electrons relax, without spin, and the atoms and the other core electrons are held. That cost less the 1s level's depth is set against its mean over eight O, or two atoms of that metal, drawn at random from the perfect cell, and the difference is added to the initial-state shift. A defect's cell is aligned with the perfect one on the levels of the half of the atoms that lie furthest from the defect. The atoms described are any hydroxyl's O, the nearest metal to any H on metal and, where electrons are trapped, the nearby metal or pair of metals whose spheres gain most s electrons in r²SCAN. Beside an H, those must also match the metals that hold the electrons in our DFT code. If that leaves no O or no metal, the most changed one is added, which is that within 4 Å whose 1s level the defect moves most, up or down. In, Ga and Zn count as bonded to O within 2.65, 2.35 and 2.5 Å, and to H within 2.45, 2.2 and 2.25, and H to O within 1.3.", "film's_making": "The film is modelled by 8 cubic, periodic and stoichiometric cells of 168 atoms, with no surface and no hydrogen of their own. A learned potential cooled each from a melt, at 3 K/ps from 1,900 to 700 K, at no pressure. r²SCAN relaxed the cells to zero pressure, though a cube keeps a shear stress of about 1 GPa, and aged them: it put a vacancy (neutral, and +2) or a proton at each O, or a hydride beside each metal atom, relaxed, undid that and relaxed again, and kept any form that was over 0.04 eV lower with no O–O or metal–metal bond. A wider search can still find lower ones. A sputtered or ALD film isn't made so, and its structure may differ.", "known_errors": "An initial-state shift can have the wrong sign beside a defect: in our first 450 or so defects, r²SCAN's hole added 0.4 to 1.0 eV at a hydroxyl, and took 0.3 to 1.0 eV from a metal with trapped electrons, 0.2 ± 0.1 from a hydride's metal and 0.1 ± 0.2 from an O beside a vacancy. Beside a charged defect that was alone, with no free carriers, the shifts would be roughly 0.2 eV higher for each positive charge and lower for each negative one, which can be 100% of them, and that isn't added. The few drawn atoms leave the zero of the shifts with a hole unsure by about 0.04 eV, or 8% of a shift of 0.5 eV. In five defects' cells, a cutoff of 600 eV or four k-points moved r²SCAN's shifts by at most 0.01 eV, or 2% of their mean size. Between gases, such shifts were within about 5% of those of PySCF with all electrons, though each metal had only two or three gases. No larger cell was tried, and no second code has repeated a film.", "lab_check": "Against hydroxyls' measured O 1s shifts in eight crystalline hydroxides and oxyhydroxides, r²SCAN's were 14% (0.16 eV) off on average, mostly too small, which passes our bar of 25%. LAK's and HSE06's were 12% off. In amorphous InGaZnO₄, ZnGa₂O₄ and ZnAl₂O₄, seven separations of O 1s from a metal's line, less the same in that metal's own oxide, were 92% (0.23 eV) off in r²SCAN, which misses that bar, though the sources themselves scatter by 0.1 to 0.3 eV. The shifts of metal–metal bonds in GaSe and InSe had the right sign and were 33% too small, but are too few for a test. No shift at a vacancy or a hydride was checked.", "series": "XPS shifts: oxygen vacancies in amorphous InGaZnO₄ (cooled at 3 K/ps)", "cell": {"name": "cell 7, site 81", "atoms_with_no_defect": "In24 Ga24 Zn24 O96", "side_Å": 12.9, "film's_density_g/cm³": 5.88}, "charge": "+2", "metals_about_the_vacant_site_in_the_perfect_film": "InGaZn2", "atoms_within_4_Å_of_the_defect_or_described_below,_by_their_numbers_in_this_cell,_xyz_in_Å": "the vacant site: 0.00 0.00 0.00; O 116: 1.44 0.44 1.16; Zn 69: -1.37 0.52 1.46; In 21: 1.08 -1.63 1.02; O 160: -0.86 -1.32 1.62; Zn 59: 0.93 2.09 0.03; O 90: -0.96 2.27 0.40; Ga 29: -0.92 -1.66 -1.84; O 164: 0.42 -2.53 -0.84; O 139: -0.14 -0.36 -2.96; O 156: 1.51 2.07 -1.79; O 109: -2.65 -1.23 -1.45; Ga 26: 0.96 1.10 -3.27; O 155: -3.36 0.33 1.35; O 77: -3.05 1.51 -1.51; Ga 27: 2.74 0.36 2.50; O 105: -1.45 1.89 2.91; Ga 41: -2.54 2.85 -0.41; Zn 58: -2.31 -2.57 1.74", "about_this_form": ["The film doesn't go back once this defect is undone, so its changes include a lasting rearrangement."], "atoms": [{"line": "O 1s of atom 90", "is": "the most changed O within 4 Å", "neighbours_(and_how_many_O_each_metal_has)": "Ga at 1.88 Å (4 O), Zn at 1.93 Å (4 O), Zn at 2.08 Å (4 O), Zn at 2.11 Å (4 O)", "from_the_defect_Å": 2.5, "in_the_perfect_film": "Ga at 1.82 Å (4 O), Zn at 1.90 Å (4 O), Zn at 1.94 Å (4 O)", "moved_from_there_Å": 0.62, "initial-state_shift_in_r²SCAN_eV": 0.15, "of_which_the_change_from_the_perfect_film_eV": 0.59, "shift_with_the_hole_eV": {"r²SCAN": 0.1, "LAK": 0.07, "HSE06": 0.08}}, {"line": "Zn 2p of atom 59", "is": "the most changed metal within 4 Å", "neighbours": "O at 1.92, 1.93, 2.06 and 2.18 Å; nearest metal Zn at 2.86 Å", "from_the_defect_Å": 2.28, "in_the_perfect_film": "O at 1.93, 1.94, 1.99 and 2.00 Å; nearest metal Zn at 2.99 Å", "moved_from_there_Å": 0.41, "initial-state_shift_in_r²SCAN_eV": 0.49, "of_which_the_change_from_the_perfect_film_eV": 0.8, "shift_with_the_hole_eV": {"r²SCAN": 0.59, "LAK": 0.56, "HSE06": 0.65}}], "other_atoms_within_4_Å": {"columns": "the atom (and its neighbours), its distance from the defect in Å, its initial-state shift in r²SCAN, and the change in that from the perfect film, in eV", "rows": ["O 116 (InGaZn, was Ga2Zn) 1.90 0.49 0.35", "Zn 69 (4 O) 2.07 -0.06 -0.02", "In 21 (4 O, was 5 O) 2.21 0.78 0.64", "O 160 (InZn2) 2.26 -0.10 0.16", "Ga 29 (4 O) 2.64 0.88 0.23", "O 164 (In3Ga) 2.70 1.18 0.33", "O 139 (InGa2) 2.98 0.50 -0.08", "O 156 (Ga2Zn) 3.13 0.54 0.31", "O 109 (InGa2) 3.26 0.00 -0.37", "Ga 26 (4 O) 3.58 0.40 0.17", "O 155 (InZn3) 3.64 -0.25 -0.47", "O 77 (In2Ga) 3.72 -0.34 -0.25", "Ga 27 (4 O) 3.73 0.32 0.55", "O 105 (GaZn3) 3.75 -0.05 -0.06", "Ga 41 (4 O) 3.85 -0.40 0.11", "Zn 58 (4 O) 3.87 -0.08 -0.22"]}, "initial-state_shifts_in_r²SCAN_of_the_cell's_95_O": {"mean_change_from_the_perfect_film_of_the_10_within_4_Å_eV": 0.05, "greatest_eV": {"here": 1.18, "at_the_same_sites_in_the_perfect_film": 0.86}, "number_over_+0.8_eV": {"here": 2, "at_the_same_sites_in_the_perfect_film": 2}}, "rough_addition_to_the_shifts_beside_the_defect_if_it_were_alone,_with_no_background_or_free_carriers,_as_a_point_charge_in_the_film's_calculated_static_permittivity_eV": 0.4, "mean_seconds_for_one_hole_on_16_vCPUs,_with_the_last_two_starting_from_r²SCAN's_orbitals": {"the start in PBEsol": 284, "r²SCAN": 443, "LAK": 486, "HSE06": 2488}, "run_times": ["r²SCAN ground state, with core levels and field gradients, in VASP, 2 runs (167 to 168 atoms): 637 to 1,044 s each on 16 vCPUs (Intel Xeon).", "single points with a core hole in r²SCAN, then LAK, then HSE06, in VASP, 2 runs (167 atoms): 3,485 to 3,919 s each on 16 vCPUs (Intel Xeon).", "LAK ground state, with core levels and field gradients, in VASP (167 atoms): 1,021 s on 16 vCPUs (AMD EPYC).", "HSE06 ground state, with core levels and field gradients, in VASP (167 atoms): 3,096 s on 16 vCPUs (Intel Xeon)."]}